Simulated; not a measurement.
{"formula": "CsLiPuS3", "space_group": "P2_1/m", "property": "Bader charges", "method": {"name": "r²SCAN+rVV10, with Bader's analysis of the density", "program": "our DFT code", "known_error": "In our tests on over 100 crystals, our DFT code's and VASP's mean charges of an element differed by 0.01 e in the median, and by about 0.3 e at most, in perchlorates, where our DFT code's match a calculation with all the electrons."}, "notes": ["Sites are numbered by element in the order of the structure's list, and are given only where an element's atoms differ by 0.05 e or more.", "A Bader charge is not an oxidation state: in a salt it's usually smaller, and in an alloy it also counts how the atoms share the space.", "Our own script averages the atoms' charges, and gives any maximum of the density on a bond between two like atoms of a non-metal or metalloid to those atoms.", "The values leave out spin–orbit coupling.", "The remaining notes are on the crystal's structure and ground state.", "A partly filled 5f shell has several states in r²SCAN, and a calculation can end in one that is up to 0.1 eV per atom above the lowest, with another gap and another ranking of the magnetic orders.", "r²SCAN puts the filled 5f levels of plutonium too high and the empty ones too low, so the real gap may be much wider than r²SCAN's.", "r²SCAN+rVV10 can choose the wrong magnetic order, or give one to a crystal that really has none."], "caution": "The crystal's structure or ground state is in some doubt; see the notes after the results.", "values": {"mean_charges_e": {"Cs": 0.82, "Li": 0.87, "Pu": 1.96, "S": -1.22}, "charges_of_unlike_sites_e": {"S1": -1.2, "S2": -1.11, "S3": -1.34}, "mean_basin_volumes_Å3": {"Cs": 37.7, "Li": 3.4, "Pu": 19.1, "S": 34.0}}, "structure": {"cell": {"a": 9.031, "b": 4.129, "c": 9.545, "beta": 110.07}, "sites": [["Cs", "2e", 0.2201, 0.25, 0.2638], ["Li", "2e", 0.0781, 0.25, 0.5976], ["Pu", "2e", 0.6807, 0.25, 0.1516], ["S", "2e", 0.1344, 0.25, 0.8652], ["S", "2e", 0.5211, 0.25, 0.8506], ["S", "2e", 0.8023, 0.25, 0.4413]], "relaxed_in": "r²SCAN+rVV10", "starting_structure": "a calculated one from the Alexandria database"}, "ground_state": {"method": "r²SCAN+rVV10", "program": "our DFT code", "energy_above_hull_meV_per_atom": 6, "magnetic_order": "ferromagnetic", "kind_of_order_is_decided_in_this_method": false}, "notes_on_the_results": {"notes": ["The basins leave out 3% of the cell, where the density is under 0.001 electrons per bohr³.", "The remaining notes are on the crystal's structure and ground state.", "The ground state's moments on plutonium are the spins alone, without the orbital moments that spin–orbit coupling brings. The real moments on plutonium, and their order, may be quite different, or they may vanish.", "The magnetic order is undecided, since the lowest states are too close to rank with confidence."]}, "run_times": {"this_property": ["Our DFT code, r²SCAN+rVV10 single point with Bader charges (12 atoms, 120 k-points, spin-polarised): 78 s on 16 vCPUs (Intel Xeon)."]}}